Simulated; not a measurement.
{"formula": "HfAu2", "space_group": "I4/mmm", "property": "relaxed structure and ground state", "method": {"name": "r²SCAN", "program": "VASP 6.6.1", "in_general": "The crystal is relaxed with density functional theory in VASP, a plane-wave PAW code, using r²SCAN, a meta-GGA functional, with spin. DFT starts from a learned potential's guess (PET-MAD or PET-OMat) where that lies near the starting structure, and from the starting structure too where the guess goes far. A few collinear magnetic orders are tried wherever a moment survives, and the relaxation keeps the starting symmetry unless such an order lowers it. All this is at 0 K, for perfectly ordered crystals, without zero-point energy, spin–orbit coupling, a Hubbard U or long-range dispersion forces. VASP gives the energies, forces and stresses, and our own optimiser moves the atoms and the cell, with the stress corrected for the finite cutoff.", "caveats": ["In tests, the formation energies of hafnium's oxides and nitrides differed by up to 0.07 eV per atom between programs that used the same functional."]}, "values": {"volume_Å3_per_atom": 18.27, "density_g_per_cm3": 17.35, "formation_energy_eV_per_atom": -0.602, "cohesive_energy_eV_per_atom": 5.01, "band_gap_eV": 0.0, "magnetic_order": "ferromagnetic", "net_spin_moment_μB_per_formula_unit": 0.17, "largest_atomic_spin_moment_μB": 0.09}, "structure": {"cell": {"a": 3.547, "c": 8.711}, "sites": [["Hf", "2a", 0, 0, 0], ["Au", "4e", 0, 0, 0.3327]], "relaxed_in": "r²SCAN", "starting_structure": "a calculated one from the Materials Project", "before_relaxation": {"space_group": "I4/mmm", "cell": {"a": 3.546, "c": 8.713}, "sites": [["Hf", "2a", 0, 0, 0], ["Au", "4e", 0, 0, 0.3326]]}}, "notes_on_the_results": {"notes": ["Relaxed HfAu₂: space group I4/mmm, 3 atoms in the primitive cell, 18.27 Å³ per atom, 17.35 g/cm³", "Neighbours: Hf has 10 Au at 2.90 Å and 4 Hf at 3.55 Å. Au has 5 Au (4 at 2.89 and 1 at 2.91 Å) and 5 Hf at 2.90 Å.", "Formation energy: −0.602 eV per atom, from hcp Hf (space group P6_3/mmc) and fcc Au (space group Fm-3m).", "Cohesive energy: 5.01 eV per atom, from free atoms. The elements' own are Hf 6.43, Au 3.39. These all leave out spin–orbit coupling, which usually lowers a free atom's energy more than a bound one's, and so would probably lower the crystal's cohesive energy.", "Magnetism: undecided, since no order with opposed spins was tried. The results here are for parallel spins, which make it ferromagnetic, with a net moment of 0.17 μB per formula unit (μ₀M = 0.036 T). The moments within atomic spheres, whose radii are about 0.4 of each atom's shortest bond and so grow with it, are Hf 0.09 μB. DFT often gives a metal weak moments that the real one lacks, so these may not be real.", "This is the lowest state found from two collinear starts. On the structure relaxed from parallel spins, rougher runs with fewer k-points give the states these energies in meV per Hf: parallel, −3.2; no moments, 0. With each relaxed and with the full k-points, the best other state lies 3.5 meV per Hf higher.", "Band gap (r²SCAN): none, so it is a metal. The density of states at the Fermi level, averaged over about 0.1 eV, is 0.36 per eV per atom. Its spin polarisation is 28%, in favour of the majority spin."]}, "run_times": {"this_calculation": ["VASP, r²SCAN single point, 3 runs (3 atoms, light settings): from 35 s (75 k-points, spin-polarised) to 41 s (512 k-points) on 4 vCPUs (AMD EPYC), summing to 1.9 min.", "The learned potential PET-OMat, finite-difference Hessian to precondition DFT's relaxation, 3 runs (3 atoms): 8 to 10 s each on 4 vCPUs (Intel Xeon), summing to 27 s.", "VASP, r²SCAN relaxation (3 atoms, 400 k-points, 2 steps): 60 s on 4 vCPUs (AMD EPYC).", "VASP, r²SCAN relaxation, 2 runs (3 atoms, 1,944 k-points, 2 steps): 76 s and 4.3 min (spin-polarised) on 16 vCPUs.", "VASP, r²SCAN single point with band energies (3 atoms, 1,944 k-points, bands at 184 k-points, spin-polarised): 1.8 min on 16 vCPUs (Intel Xeon).", "Together these used 2.2 vCPU-hours."]}}